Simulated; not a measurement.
{"material": "amorphous Zr₀.₉Ga₀.₁O₁.₉₅ on Si", "family": "amorphous insulators on silicon, germanium and other cubic channels", "design": {"channel": "Si", "host": "Zr", "guest": "Ga", "share": 0.1, "nitrogen": 0}, "what": "one periodic stack of amorphous Zr₀.₉Ga₀.₁O₁.₉₅ and Si(001), with two interfaces", "formula": "Ga4Zr34O90Si88", "method": "A stack is periodic, with two abrupt interfaces on Si(001), and has no native oxide, interlayer, hydrogen or fixed charge. The insulator has just enough extra anions to take the electrons of the faces' cut bonds. The insulator was melted and quenched between the faces by the learned potential PET-MAD, with every mass set to 25 u, under restraints that keep the channel whole, its back bonds free of anions, the anions apart and the film unpolarised. Then r²SCAN relaxed it for up to about eight steps at one k-point, with the channel's inner planes held, and lined up the two sides by the potentials at their atoms. The insulator's edges are medians over 6 cells of the glass alone, which PET-MAD quenched and r²SCAN relaxed. They are from PBE0 with 1/ε∞ of exact exchange, in one snapshot of PET-MAD's zero-point and 300 K vibrations. The channel's edges are HSE06's at r²SCAN's lattice, with the valence edge raised as spin–orbit coupling raises r²SCAN's. The code is our DFT code, but for the channel's lattice and spin–orbit shift and the glass's ε∞, which are VASP's.", "check_against_measurements": {"summary": "This method failed its check, against internal photoemission from one group on 12 channels and photoemission from seven groups on silicon. Between channels, a change in the insulator's conduction edge over the channel's valence edge was 0.68 eV off (root mean square), where 0.5 was allowed and predicting no change gives 0.70. A change of insulator was 0.69 eV off for electrons, against 0.64, and 0.87 for holes, against 0.92. Without silica, both were about twice as far off as predicting no change. Against internal photoemission, the conduction edges of insulators other than silica lay 0.5 eV too low on silicon, on average, and 0.5 eV too high on germanium. Barriers for holes were 0.7 eV too high on average, and Al₂O₃'s and HfO₂'s on silicon 0.9 to 2.3 eV too high. Nine of the alloy channels weren't compared, SiGe among them. The channel's gap, which the barrier for electrons subtracts, is unchecked, as are the density, the permittivity and the bonds.", "properties": {}}, "caveats": ["The potential feels no long-range field, and it sets where the ions near the interface end up, and so the interface's dipole. Melting eight pairs again in r²SCAN moved their mean barriers by up to 0.7 eV, and the standard errors leave that out.", "A stack has a gap if r²SCAN gives it over 0.3 eV at its one k-point. The others are averaged in, and the mean is unsound if they are the majority.", "By our own rule, a cell is partly crystallised if its cations' strongest Bragg peak is over half a perfect crystal's. Glassy ones have 0.15 to 0.4 of it, and some lie between.", "The hybrid's gaps of these glasses can miss those of real films by about 2 eV either way. Silica's is 9.9 eV against a measured 8.9 (Afanas'ev and Stesmans, 2000)."], "why_null": "On silicon, melts by this potential put the conduction edges of Al₂O₃, AlN and ZrO₂ 0.9 to 1.7 eV below those from internal photoemission, so such melts' barriers are left null where the cations are mostly Al or mostly Zr.", "against_photoemission": "This very pair wasn't compared. In the check's ZrO₂ on Si, the insulator's conduction edge over the channel's valence edge is 0.57 eV below the median of 3 series of measurements (whose values span 1.0 eV), and the barrier for holes is 0.30 eV above the median of 3 series of measurements (whose values span 0.6 eV). This design may miss by another amount.", "this_stack": {"electron_barrier_ev": null, "hole_barrier_ev": null, "r2scan_gap_at_one_k_point_ev": 1.168}, "mean_of_all_stacks": {"electron_barrier_ev": null, "hole_barrier_ev": null, "percent_with_a_gap": 100.0}, "partly_crystallised": false, "strongest_bragg_peak_of_the_cations": 0.218, "mean_atom_of_the_channel_faces": {"bonds_to_insulator_anions": 2.0, "bonds_to_insulator_cations": 0.0, "bonds_along_the_face": 0.0, "share_with_under_four_bonds": 0.0}, "largest_force_left_ev_angstrom": 0.067, "quench_ps": 14.1, "structure_from_learned_potential": {"lattice_angstrom": [[10.88, 0.0, 0.0], [0.0, 10.88, 0.0], [0.0, 0.0, 30.287]], "sites_fractional": [["Si", 0.9712, 0.9857, 0.4541], ["Si", 0.2679, 0.264, 0.4457], ["Si", 0.0111, 0.5251, 0.447], ["Si", 0.2246, 0.723, 0.4524], ["Si", 0.512, 0.0276, 0.4526], ["Si", 0.7303, 0.2234, 0.452], ["Si", 0.4696, 0.4734, 0.4533], ["Si", 0.7746, 0.7696, 0.4449], ["Si", 0.1202, 0.3754, 0.4051], ["Si", 0.3803, 0.128, 0.4021], ["Si", 0.1245, 0.879, 0.4097], ["Si", 0.3707, 0.6208, 0.407], ["Si", 0.6243, 0.3747, 0.409], ["Si", 0.8695, 0.1212, 0.4046], ["Si", 0.6178, 0.8772, 0.4077], ["Si", 0.8791, 0.6311, 0.3995], ["Si", 0.9971, 0.2481, 0.3605], ["Si", 0.2494, 0.9991, 0.3612], ["Si", 0.0067, 0.7579, 0.3587], ["Si", 0.2479, 0.4986, 0.3597], ["Si", 0.505, 0.2545, 0.3591], ["Si", 0.7454, 0.9963, 0.3598], ["Si", 0.4972, 0.7482, 0.3618], ["Si", 0.7477, 0.4986, 0.3607], ["Si", 0.125, 0.125, 0.3143], ["Si", 0.375, 0.375, 0.3143], ["Si", 0.125, 0.625, 0.3143], ["Si", 0.375, 0.875, 0.3143], ["Si", 0.625, 0.125, 0.3143], ["Si", 0.875, 0.375, 0.3143], ["Si", 0.625, 0.625, 0.3143], ["Si", 0.875, 0.875, 0.3143], ["Si", 0.0, 0.0, 0.2694], ["Si", 0.25, 0.25, 0.2694], ["Si", 0.0, 0.5, 0.2694], ["Si", 0.25, 0.75, 0.2694], ["Si", 0.5, 0.0, 0.2694], ["Si", 0.75, 0.25, 0.2694], ["Si", 0.5, 0.5, 0.2694], ["Si", 0.75, 0.75, 0.2694], ["Si", 0.125, 0.375, 0.2245], ["Si", 0.375, 0.125, 0.2245], ["Si", 0.125, 0.875, 0.2245], ["Si", 0.375, 0.625, 0.2245], ["Si", 0.625, 0.375, 0.2245], ["Si", 0.875, 0.125, 0.2245], ["Si", 0.625, 0.875, 0.2245], ["Si", 0.875, 0.625, 0.2245], ["Si", 0.0, 0.25, 0.1796], ["Si", 0.25, 0.0, 0.1796], ["Si", 0.0, 0.75, 0.1796], ["Si", 0.25, 0.5, 0.1796], ["Si", 0.5, 0.25, 0.1796], ["Si", 0.75, 0.0, 0.1796], ["Si", 0.5, 0.75, 0.1796], ["Si", 0.75, 0.5, 0.1796], ["Si", 0.125, 0.125, 0.1347], ["Si", 0.375, 0.375, 0.1347], ["Si", 0.125, 0.625, 0.1347], ["Si", 0.375, 0.875, 0.1347], ["Si", 0.625, 0.125, 0.1347], ["Si", 0.875, 0.375, 0.1347], ["Si", 0.625, 0.625, 0.1347], ["Si", 0.875, 0.875, 0.1347], ["Si", 0.9984, 0.006, 0.0899], ["Si", 0.2498, 0.2449, 0.0881], ["Si", 0.998, 0.5044, 0.0892], ["Si", 0.2453, 0.7558, 0.0901], ["Si", 0.5002, 0.9993, 0.0862], ["Si", 0.7452, 0.2524, 0.0902], ["Si", 0.5002, 0.5049, 0.0918], ["Si", 0.749, 0.748, 0.0868], ["Si", 0.1186, 0.3725, 0.0462], ["Si", 0.3772, 0.1275, 0.0389], ["Si", 0.1291, 0.8898, 0.0445], ["Si", 0.374, 0.6286, 0.0487], ["Si", 0.6269, 0.3876, 0.0469], ["Si", 0.8688, 0.1283, 0.0454], ["Si", 0.6191, 0.866, 0.0391], ["Si", 0.8812, 0.6289, 0.0401], ["Si", 0.9687, 0.2776, 0.0011], ["Si", 0.2688, 0.9839, 0.9921], ["Si", 0.9931, 0.7832, 0.9989], ["Si", 0.2664, 0.4839, 0.008], ["Si", 0.4813, 0.291, 0.0023], ["Si", 0.7716, 0.9768, 0.0011], ["Si", 0.4625, 0.7586, 0.9947], ["Si", 0.7637, 0.4884, 0.997], ["Zr", 0.1329, 0.3701, 0.8462], ["Zr", 0.0428, 0.3572, 0.7403], ["O", 0.6334, 0.9594, 0.6608], ["O", 0.8774, 0.37, 0.6152], ["O", 0.2378, 0.725, 0.6997], ["O", 0.2283, 0.2308, 0.6013], ["O", 0.458, 0.0432, 0.923], ["O", 0.4334, 0.9854, 0.4959], ["O", 0.3582, 0.8641, 0.9856], ["O", 0.3919, 0.7385, 0.7726], ["Zr", 0.7947, 0.3749, 0.8456], ["Zr", 0.0958, 0.9004, 0.9034], ["O", 0.1557, 0.9782, 0.6626], ["Zr", 0.4643, 0.3865, 0.8426], ["O", 0.3587, 0.493, 0.5891], ["O", 0.4161, 0.9949, 0.831], ["Zr", 0.4082, 0.3379, 0.7231], ["O", 0.2158, 0.56, 0.9659], ["O", 0.8576, 0.5259, 0.6905], ["O", 0.6913, 0.3953, 0.5582], ["O", 0.6359, 0.6672, 0.5735], ["Ga", 0.247, 0.8923, 0.7057], ["O", 0.2522, 0.7923, 0.8807], ["O", 0.9793, 0.2913, 0.8651], ["O", 0.9066, 0.2679, 0.7042], ["O", 0.5921, 0.4483, 0.6332], ["O", 0.5915, 0.4059, 0.7218], ["Zr", 0.2673, 0.1439, 0.6592], ["O", 0.3649, 0.4334, 0.7852], ["O", 0.3755, 0.994, 0.6885], ["O", 0.4438, 0.8833, 0.5871], ["Zr", 0.2872, 0.6252, 0.6419], ["O", 0.0021, 0.0685, 0.73], ["O", 0.4032, 0.515, 0.8837], ["O", 0.7203, 0.8875, 0.5711], ["O", 0.1714, 0.7095, 0.7984], ["O", 0.4711, 0.6893, 0.9458], ["Zr", 0.5741, 0.0974, 0.8073], ["O", 0.1792, 0.0062, 0.8492], ["O", 0.1391, 0.5419, 0.8744], ["O", 0.1007, 0.4833, 0.7931], ["Zr", 0.8394, 0.7068, 0.7082], ["O", 0.9258, 0.6889, 0.7658], ["O", 0.5556, 0.949, 0.7603], ["O", 0.117, 0.6222, 0.4639], ["O", 0.7162, 0.1437, 0.5875], ["Zr", 0.8484, 0.0341, 0.5651], ["O", 0.9929, 0.0432, 0.5036], ["O", 0.7264, 0.0331, 0.9541], ["Zr", 0.8064, 0.7267, 0.5494], ["O", 0.77, 0.249, 0.8977], ["O", 0.2167, 0.0173, 0.941], ["O", 0.8078, 0.2635, 0.4949], ["Zr", 0.3267, 0.9016, 0.5405], ["O", 0.068, 0.7758, 0.9515], ["O", 0.0978, 0.3627, 0.5435], ["O", 0.2143, 0.1864, 0.4873], ["O", 0.6571, 0.2891, 0.805], ["Zr", 0.6088, 0.6296, 0.902], ["Zr", 0.2948, 0.8468, 0.8158], ["Ga", 0.8178, 0.9581, 0.7716], ["O", 0.5099, 0.5203, 0.5019], ["O", 0.1821, 0.9958, 0.5672], ["Ga", 0.9244, 0.1832, 0.9094], ["O", 0.9254, 0.0093, 0.8139], ["O", 0.6986, 0.5423, 0.9534], ["O", 0.6573, 0.6589, 0.7405], ["Zr", 0.8896, 0.3758, 0.5398], ["O", 0.1401, 0.5015, 0.6259], ["O", 0.6817, 0.0364, 0.8585], ["Zr", 0.0654, 0.8636, 0.6161], ["O", 0.7317, 0.1048, 0.7547], ["O", 0.6275, 0.4641, 0.863], ["O", 0.8747, 0.3702, 0.78], ["O", 0.2846, 0.2821, 0.8666], ["O", 0.9312, 0.4815, 0.4887], ["O", 0.869, 0.8766, 0.4648], ["O", 0.8331, 0.9021, 0.7148], ["Zr", 0.9578, 0.5352, 0.6349], ["Zr", 0.3364, 0.0964, 0.8816], ["O", 0.3689, 0.3854, 0.9898], ["O", 0.895, 0.5772, 0.5738], ["Zr", 0.5946, 0.8238, 0.6175], ["Zr", 0.2465, 0.5909, 0.7536], ["Zr", 0.9977, 0.6429, 0.823], ["O", 0.8797, 0.8784, 0.9883], ["O", 0.9441, 0.0141, 0.9023], ["Zr", 0.709, 0.3014, 0.6193], ["O", 0.9807, 0.7985, 0.8618], ["O", 0.2131, 0.7575, 0.6048], ["Zr", 0.6176, 0.1358, 0.9168], ["O", 0.5421, 0.7119, 0.8448], ["O", 0.4991, 0.2061, 0.8606], ["O", 0.2772, 0.7677, 0.5], ["O", 0.9505, 0.8508, 0.5639], ["O", 0.5521, 0.264, 0.9567], ["O", 0.8654, 0.3801, 0.9858], ["O", 0.2233, 0.2622, 0.7063], ["Zr", 0.0832, 0.0639, 0.7879], ["O", 0.9711, 0.7274, 0.6528], ["O", 0.9476, 0.1953, 0.5628], ["O", 0.2137, 0.9421, 0.7634], ["Zr", 0.1187, 0.1634, 0.5417], ["Zr", 0.545, 0.0633, 0.7024], ["Zr", 0.5788, 0.7691, 0.7853], ["Zr", 0.5771, 0.5732, 0.6831], ["Zr", 0.8624, 0.0789, 0.6866], ["O", 0.0213, 0.2176, 0.9561], ["Zr", 0.8104, 0.8973, 0.8704], ["O", 0.6958, 0.197, 0.6797], ["O", 0.1185, 0.2457, 0.7897], ["O", 0.4808, 0.1908, 0.7564], ["Zr", 0.547, 0.5116, 0.566], ["O", 0.9233, 0.0158, 0.6281], ["O", 0.4658, 0.6826, 0.6429], ["Ga", 0.2158, 0.4001, 0.584], ["O", 0.7417, 0.6969, 0.4902], ["O", 0.7272, 0.7695, 0.9031], ["O", 0.6237, 0.1224, 0.4676], ["O", 0.3825, 0.5203, 0.6998], ["Zr", 0.2733, 0.6215, 0.9091], ["O", 0.3661, 0.3666, 0.4641], ["O", 0.8714, 0.5375, 0.8513], ["O", 0.7461, 0.8429, 0.8079], ["Zr", 0.7378, 0.3001, 0.7416], ["O", 0.1283, 0.5006, 0.7131], ["O", 0.6988, 0.7036, 0.6589], ["O", 0.4398, 0.2145, 0.67]]}, "structure_after_r2scan": {"lattice_angstrom": [[10.88, 0.0, 0.0], [0.0, 10.88, 0.0], [0.0, 0.0, 30.287]], "sites_fractional": [["Si", 0.9725, 0.9788, 0.4532], ["Si", 0.2695, 0.2612, 0.4449], ["Si", 0.0135, 0.5232, 0.4466], ["Si", 0.2265, 0.7194, 0.4513], ["Si", 0.5163, 0.0268, 0.451], ["Si", 0.7341, 0.2199, 0.4499], ["Si", 0.4714, 0.468, 0.4525], ["Si", 0.7747, 0.7665, 0.4435], ["Si", 0.1209, 0.3728, 0.4055], ["Si", 0.3817, 0.1263, 0.4016], ["Si", 0.1266, 0.8761, 0.4098], ["Si", 0.3728, 0.6175, 0.4071], ["Si", 0.6265, 0.3728, 0.4088], ["Si", 0.8728, 0.1169, 0.4042], ["Si", 0.6187, 0.8749, 0.4072], ["Si", 0.8804, 0.6286, 0.3992], ["Si", 0.9974, 0.2472, 0.3601], ["Si", 0.2494, 0.9984, 0.3608], ["Si", 0.0068, 0.757, 0.3584], ["Si", 0.2477, 0.4973, 0.3597], ["Si", 0.5055, 0.2541, 0.3587], ["Si", 0.7458, 0.9952, 0.3593], ["Si", 0.4968, 0.7468, 0.3613], ["Si", 0.7477, 0.4979, 0.3602], ["Si", 0.125, 0.125, 0.3143], ["Si", 0.375, 0.375, 0.3143], ["Si", 0.125, 0.625, 0.3143], ["Si", 0.375, 0.875, 0.3143], ["Si", 0.625, 0.125, 0.3143], ["Si", 0.875, 0.375, 0.3143], ["Si", 0.625, 0.625, 0.3143], ["Si", 0.875, 0.875, 0.3143], ["Si", 0.0, 0.0, 0.2694], ["Si", 0.25, 0.25, 0.2694], ["Si", 0.0, 0.5, 0.2694], ["Si", 0.25, 0.75, 0.2694], ["Si", 0.5, 0.0, 0.2694], ["Si", 0.75, 0.25, 0.2694], ["Si", 0.5, 0.5, 0.2694], ["Si", 0.75, 0.75, 0.2694], ["Si", 0.125, 0.375, 0.2245], ["Si", 0.375, 0.125, 0.2245], ["Si", 0.125, 0.875, 0.2245], ["Si", 0.375, 0.625, 0.2245], ["Si", 0.625, 0.375, 0.2245], ["Si", 0.875, 0.125, 0.2245], ["Si", 0.625, 0.875, 0.2245], ["Si", 0.875, 0.625, 0.2245], ["Si", 0.0, 0.25, 0.1796], ["Si", 0.25, 0.0, 0.1796], ["Si", 0.0, 0.75, 0.1796], ["Si", 0.25, 0.5, 0.1796], ["Si", 0.5, 0.25, 0.1796], ["Si", 0.75, 0.0, 0.1796], ["Si", 0.5, 0.75, 0.1796], ["Si", 0.75, 0.5, 0.1796], ["Si", 0.125, 0.125, 0.1347], ["Si", 0.375, 0.375, 0.1347], ["Si", 0.125, 0.625, 0.1347], ["Si", 0.375, 0.875, 0.1347], ["Si", 0.625, 0.125, 0.1347], ["Si", 0.875, 0.375, 0.1347], ["Si", 0.625, 0.625, 0.1347], ["Si", 0.875, 0.875, 0.1347], ["Si", 0.9992, 0.0049, 0.0899], ["Si", 0.2501, 0.2445, 0.0882], ["Si", 0.9988, 0.5029, 0.0891], ["Si", 0.2465, 0.7548, 0.0901], ["Si", 0.5, 0.9982, 0.0863], ["Si", 0.7461, 0.2511, 0.0903], ["Si", 0.5011, 0.5038, 0.0918], ["Si", 0.75, 0.7466, 0.0868], ["Si", 0.1188, 0.3703, 0.0458], ["Si", 0.3767, 0.1259, 0.0388], ["Si", 0.1293, 0.8878, 0.0444], ["Si", 0.3734, 0.6259, 0.0484], ["Si", 0.6268, 0.3849, 0.0468], ["Si", 0.8687, 0.1256, 0.0452], ["Si", 0.6185, 0.864, 0.0392], ["Si", 0.8814, 0.6264, 0.0397], ["Si", 0.9696, 0.2733, 0.0013], ["Si", 0.2698, 0.9808, 0.9926], ["Si", 0.9934, 0.7813, 0.9995], ["Si", 0.2672, 0.4805, 0.0078], ["Si", 0.4815, 0.2885, 0.0025], ["Si", 0.7721, 0.9731, 0.0015], ["Si", 0.4623, 0.7562, 0.9952], ["Si", 0.7653, 0.483, 0.9977], ["Zr", 0.1333, 0.3601, 0.8423], ["Zr", 0.0241, 0.3813, 0.738], ["O", 0.6473, 0.9316, 0.6617], ["O", 0.88, 0.36, 0.6174], ["O", 0.2535, 0.7132, 0.7001], ["O", 0.2442, 0.2197, 0.5976], ["O", 0.4612, 0.0392, 0.9224], ["O", 0.4408, 0.983, 0.4951], ["O", 0.3592, 0.8616, 0.9845], ["O", 0.4016, 0.7264, 0.7733], ["Zr", 0.7998, 0.3667, 0.846], ["Zr", 0.1011, 0.8944, 0.9035], ["O", 0.1741, 0.9629, 0.6602], ["Zr", 0.4648, 0.3801, 0.8434], ["O", 0.3679, 0.4808, 0.5887], ["O", 0.4213, 0.988, 0.8317], ["Zr", 0.418, 0.3175, 0.7196], ["O", 0.2153, 0.5559, 0.9651], ["O", 0.9075, 0.506, 0.696], ["O", 0.698, 0.3794, 0.5577], ["O", 0.6493, 0.6513, 0.572], ["Ga", 0.2606, 0.8811, 0.7053], ["O", 0.2552, 0.7841, 0.8801], ["O", 0.9842, 0.2758, 0.8628], ["O", 0.916, 0.2457, 0.7096], ["O", 0.5968, 0.4291, 0.6321], ["O", 0.6084, 0.3889, 0.7199], ["Zr", 0.2911, 0.1237, 0.6538], ["O", 0.3769, 0.4228, 0.7844], ["O", 0.3931, 0.9765, 0.6873], ["O", 0.4598, 0.868, 0.5852], ["Zr", 0.2975, 0.6084, 0.6431], ["O", 0.0193, 0.0409, 0.7267], ["O", 0.4142, 0.5077, 0.8861], ["O", 0.7333, 0.8702, 0.5712], ["O", 0.1804, 0.7027, 0.7975], ["O", 0.4724, 0.6853, 0.9461], ["Zr", 0.5798, 0.0817, 0.8078], ["O", 0.1851, 0.0002, 0.8479], ["O", 0.153, 0.5313, 0.8716], ["O", 0.1047, 0.4828, 0.7911], ["Zr", 0.8521, 0.6907, 0.7081], ["O", 0.9318, 0.6774, 0.7672], ["O", 0.5612, 0.9327, 0.7616], ["O", 0.1175, 0.6214, 0.4644], ["O", 0.7229, 0.1258, 0.5861], ["Zr", 0.8585, 0.0203, 0.5647], ["O", 0.9977, 0.0346, 0.5031], ["O", 0.7278, 0.0271, 0.9536], ["Zr", 0.8176, 0.714, 0.5458], ["O", 0.775, 0.2419, 0.8979], ["O", 0.2191, 0.0134, 0.9408], ["O", 0.8157, 0.2586, 0.4925], ["Zr", 0.3394, 0.8938, 0.5389], ["O", 0.0683, 0.7738, 0.9518], ["O", 0.1025, 0.3507, 0.5428], ["O", 0.2187, 0.1793, 0.4864], ["O", 0.6778, 0.2587, 0.8063], ["Zr", 0.6091, 0.619, 0.9032], ["Zr", 0.3022, 0.8387, 0.8151], ["Ga", 0.8312, 0.9378, 0.7718], ["O", 0.5159, 0.5117, 0.5015], ["O", 0.1937, 0.9847, 0.5668], ["Ga", 0.9288, 0.1749, 0.9094], ["O", 0.938, 0.0019, 0.8114], ["O", 0.6989, 0.5318, 0.9529], ["O", 0.6691, 0.6462, 0.7387], ["Zr", 0.8953, 0.3655, 0.5382], ["O", 0.1473, 0.4896, 0.623], ["O", 0.6849, 0.025, 0.8593], ["Zr", 0.0783, 0.8499, 0.6146], ["O", 0.7407, 0.078, 0.7518], ["O", 0.6336, 0.4548, 0.8602], ["O", 0.8664, 0.3786, 0.7788], ["O", 0.2861, 0.2764, 0.8636], ["O", 0.9342, 0.4794, 0.4889], ["O", 0.869, 0.8713, 0.4657], ["O", 0.8467, 0.88, 0.7151], ["Zr", 0.9688, 0.5245, 0.6321], ["Zr", 0.3393, 0.0911, 0.8813], ["O", 0.3701, 0.3833, 0.9885], ["O", 0.9011, 0.5628, 0.5718], ["Zr", 0.6061, 0.8029, 0.616], ["Zr", 0.2625, 0.5796, 0.7547], ["Zr", 0.0085, 0.6378, 0.8245], ["O", 0.8798, 0.8754, 0.9878], ["O", 0.9478, 0.0062, 0.9023], ["Zr", 0.7144, 0.2833, 0.6185], ["O", 0.9829, 0.7917, 0.8624], ["O", 0.2247, 0.7407, 0.6061], ["Zr", 0.6206, 0.1327, 0.9172], ["O", 0.5489, 0.6999, 0.8443], ["O", 0.5029, 0.1996, 0.8595], ["O", 0.283, 0.7637, 0.4989], ["O", 0.9629, 0.8364, 0.5626], ["O", 0.5531, 0.2592, 0.9567], ["O", 0.8663, 0.3751, 0.9854], ["O", 0.2532, 0.2367, 0.7014], ["Zr", 0.0933, 0.0621, 0.7852], ["O", 0.9818, 0.7139, 0.6515], ["O", 0.9529, 0.1848, 0.5628], ["O", 0.2283, 0.9367, 0.7625], ["Zr", 0.1251, 0.1525, 0.5406], ["Zr", 0.5625, 0.0441, 0.7016], ["Zr", 0.5892, 0.7537, 0.785], ["Zr", 0.5878, 0.553, 0.6826], ["Zr", 0.8775, 0.0596, 0.6871], ["O", 0.0234, 0.2139, 0.956], ["Zr", 0.8127, 0.888, 0.8724], ["O", 0.7118, 0.1769, 0.6783], ["O", 0.1102, 0.2473, 0.7836], ["O", 0.5007, 0.1785, 0.7539], ["Zr", 0.5557, 0.4979, 0.5648], ["O", 0.9362, 0.0014, 0.6273], ["O", 0.4783, 0.6661, 0.6421], ["Ga", 0.2259, 0.3883, 0.5814], ["O", 0.7408, 0.6901, 0.4883], ["O", 0.7289, 0.7588, 0.9037], ["O", 0.6268, 0.1216, 0.4668], ["O", 0.3997, 0.504, 0.6992], ["Zr", 0.2794, 0.614, 0.9095], ["O", 0.3662, 0.3637, 0.4646], ["O", 0.8909, 0.5228, 0.8526], ["O", 0.7537, 0.8307, 0.8095], ["Zr", 0.7432, 0.2761, 0.7427], ["O", 0.1605, 0.4855, 0.7114], ["O", 0.7208, 0.6689, 0.6568], ["O", 0.4645, 0.1947, 0.6664]]}, "definitions": "The barrier for holes is the channel's valence edge less the insulator's, and that for electrons is the insulator's conduction edge less the channel's. By our own rule, the glass's valence edge passes over one filled level for every 20 anions, which in oxides usually puts it 0.2 to 0.7 eV under the highest, and with nitrogen can put it further. Its conduction edge passes over up to as many empty levels that are spread over fewer than ten atoms.", "run_times": ["r²SCAN and HSE06 on the channel's crystal in our DFT code (8 atoms): 26 s on 16 vCPUs (Intel Xeon).", "melt, quench and vibrations of the glass with PET-MAD, 6 runs (103 atoms): 2,707 to 3,228 s each on 4 vCPUs (AMD EPYC).", "r²SCAN relaxation of the glass in our DFT code, 6 runs (103 atoms): 132 to 308 s each on 16 vCPUs (AMD EPYC).", "levels of the glass in our DFT code, once with HSE06 and twice with dielectric-dependent PBE0, 6 runs (103 atoms): 269 to 403 s each on 16 vCPUs (AMD EPYC, Intel Xeon).", "melt and quench of the insulator on the channel with PET-MAD, 10 runs (216 atoms): 821 to 1,651 s each on 16 vCPUs (AMD EPYC).", "r²SCAN relaxation of the stack in our DFT code, 10 runs (216 atoms): 132 to 381 s each on 16 vCPUs (AMD EPYC, Intel Xeon)."]}